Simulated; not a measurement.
{"formula": "SrCaPd2", "space_group": "Fm-3m", "property": "orbital make-up of the electronic states", "method": {"name": "r²SCAN, with Löwdin's projections of the states", "program": "our DFT code", "known_error": "In our tests on 61 crystals, our DFT code and VASP agreed within 0.05 eV on a centre and 1 point on a share nine times in ten, but another choice of orbitals often changes a share by 10 to 60% of itself, and typically moves a centre by 0.1 eV, or by 0.3 for an early metal's d and 0.7 for a metal's p."}, "notes": ["Our DFT code projects the states on free atoms' orbitals, made orthogonal by Löwdin's method, and our own script averages over energy, so counts and shares are approximate.", "A shell's centre is the mean energy of the middle 80% of its filled states, over all its element's atoms, and its marks are the means around their 10% and 90% points. Its count includes its share of the bonds, so a formally empty shell has one too.", "Energies are from the Fermi level, and states are counted down to −12 eV. A shell may have gaps between its marks, so its centre is a mean and needn't be a level. Weight in a distant band can pull a mark far out, and the centre too.", "Densities of states are of both spins, and are converged to about 5%, except beside narrow peaks and in dips. Those at the Fermi level are averaged over about 0.1 eV, so beside a steep edge they take in its tail.", "The rest of the states lies in shells that aren't named, such as most elements' outer s, or in no orbital, as between the atoms. Most metals' empty p shells aren't projected on, so their neighbours' counts and shares take in part of that weight.", "The empty d shells of Sr and Ca are projected on for the shares, and not for the counts.", "The d shells of Sr and Ca are wide enough to take in part of the neighbours' states, so their weight at the Fermi level can be too high."], "structure": {"cell": {"a": 7.219}, "sites": [["Sr", "4a", 0, 0, 0], ["Ca", "4b", 0.5, 0.5, 0.5], ["Pd", "8c", 0.25, 0.25, 0.25]], "relaxed_in": "r²SCAN", "starting_structure": "a calculated one from the Alexandria database"}, "values": {"filled_shells": {"Pd 4d": {"electrons_per_atom": 9.7, "centre_eV": -2.44, "lower_mark_eV": -3.0, "upper_mark_eV": -1.8}}, "states_at_the_fermi_level_per_eV_per_atom": 0.34, "mean_states_per_eV_per_atom_in_ranges_from_the_fermi_level": {"−1.5 to 0 eV": 0.42, "−0.3 to 0 eV": 0.41, "0 to 0.3 eV": 0.24, "0 to 1.5 eV": 0.42}, "shares_at_the_fermi_level_percent": {"Sr 4d": 28, "Pd 4d": 22, "Ca 3d": 19, "the rest": 31}, "states_at_the_fermi_level_per_eV_per_atom_of_its_element": {"Sr 4d": 0.38, "Ca 3d": 0.26, "Pd 4d": 0.15}}, "ground_state": {"method": "r²SCAN", "program": "our DFT code", "energy_above_hull_meV_per_atom": 70, "magnetic_order": "none"}, "notes_on_the_results": {"notes": ["Within 1.5 eV of the Fermi level the density of states, per eV and atom and averaged over about 0.1 eV, is highest (0.73) at the lower end of that range. Within 1.5 eV of the Fermi level it is lowest (0.18) at +0.35 eV.", "The remaining notes are on the crystal's structure and ground state.", "Another structure of this formula, one from Alexandria in space group Amm2, lies 54 meV per atom below the crystal."]}, "run_times": {"this_property": ["Our DFT code, r²SCAN single point with density of states, 2 runs (4 atoms, 9×9×9 k-mesh, 16×16×16 k-mesh for the density of states): 18 s each on 4 vCPUs (Intel Xeon).", "Of these, the runs added for the analysis of the shells (methods run: r²SCAN) used 72 vCPU-seconds.", "Of these, the runs added for the analysis of the Fermi level (methods run: r²SCAN) used 72 vCPU-seconds.", "A calculation may also rest on runs that weren't added for it."]}}